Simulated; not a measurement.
{"formula": "Bi2OS2", "space_group": "C2/m", "property": "quasiparticle band gap", "method": {"name": "G₀W₀ from r²SCAN, without phonons or spin–orbit coupling, but for the values that name the coupling", "program": "dft", "known_error": "In our tests on nine simple compounds of Tl, Pb or Bi, G₀W₀ from r²SCAN was 0.3 eV too wide on average with spin–orbit coupling."}, "notes": ["For the gap with spin–orbit coupling, each band edge is moved as the coupling moves it in r²SCAN.", "The DFT code gives the quasiparticle levels, and our own scripts extrapolate them in plane waves and k-points and interpolate them onto a denser mesh of k-points.", "Coordinates of k are in the reciprocal axes of the conventional cell."], "caution": "The crystal's structure or ground state is in some doubt; see the notes after the results.", "structure": {"cell": {"a": 10.986, "b": 4.108, "c": 10.546, "beta": 102.08}, "sites": [["Bi", "4i", 0.1119, 0, 0.3828], ["Bi", "4i", 0.198, 0, 0.863], ["O", "4i", 0.2421, 0, 0.0705], ["S", "4i", 0.3476, 0, 0.4097], ["S", "4i", 0.4173, 0, 0.7959]], "relaxed_in": "r²SCAN+rVV10", "starting_structure": "a calculated one from the Alexandria database"}, "values": {"band_gap_eV": 2.17, "gap_type": "indirect", "valence_top_at": "zone-boundary point k = (0.5, 0.5, −0.5)", "conduction_bottom_at": "near k = (1, 0.2, −0.46)", "least_direct_gap_eV": 2.27, "least_direct_gap_at": "zone-boundary point k = (1, 0, 0)", "numerical_error_eV": 0.07, "quasiparticle_weight_at_valence_top": 0.75, "quasiparticle_weight_at_conduction_bottom": 0.79, "gap_between_the_same_states_in_r²SCAN_eV": 1.64, "gap_between_the_same_states_with_bare_exchange_eV": 7.4, "band_gap_with_spin_orbit_eV": 1.71, "conduction_bottom_with_spin_orbit_at": "zone-boundary point k = (1, 0, −0.5)", "least_direct_gap_with_spin_orbit_eV": 1.79}, "measured": ["Measured on Bi2OS2 (tetragonal layered, CeOBiS2 type, P4/nmm): band gap 0.99 eV (powder, diffuse reflectance).", "Measured on Bi2S2O (P4/nmm): optical gap 0.99 eV (from a Tauc plot that assumes a direct transition, at an unstated temperature, by diffuse reflectance, on a powder)."], "ground_state": {"method": "r²SCAN+rVV10", "program": "dft", "energy_above_hull_meV_per_atom": 56, "band_gap_eV": 1.62, "band_gap_with_spin_orbit_eV": 1.2, "magnetic_order": "none"}, "notes_on_the_results": {"notes": ["G₀W₀ starts from r²SCAN without rVV10, whose gap on this structure is 1.64 eV.", "On 25 k-points, with the screening and the empty bands cut off at 100 eV, G₀W₀'s gap is an unconverged 1.98 eV. Extrapolating the mesh, from 12 and 25 points, changes that by +0.02 eV. Extrapolating the basis, by runs with harder PAW files and cutoffs of up to 260 eV on a coarser mesh, and by a remainder that is fitted to higher cutoffs in small cells, changes it by +0.16 eV. An edge lies between the mesh's points, where the correction is interpolated. The numerical error is about ±0.07 eV, mostly from the basis.", "The remaining notes are on the crystal's structure and ground state.", "The crystal lies 56 meV per atom above another structure of this formula, one from the Materials Project in space group P4/nmm."]}, "run_times": {"this_property": ["G₀W₀@r²SCAN quasiparticle energies with their ground state, 4 runs (10 atoms): from 11 s (3 k-points, 576 bands, 100 eV screening cutoff) to 40 s (3 k-points, 1,184 bands, 165 eV screening cutoff) on 4 vCPUs (Intel Xeon), summing to 1.7 min.", "G₀W₀@r²SCAN quasiparticle energies with their ground state, 2 runs (10 atoms): 26 s (25 k-points, 576 bands, 100 eV screening cutoff) and 27 s (3 k-points, 2,279 bands, 260 eV screening cutoff) on 16 vCPUs (Intel Xeon).", "r²SCAN+rVV10 single point with band energies, 2 runs (10 atoms, 48 k-points): 8 s (bands at 1 k-point) and 9 s (bands at 9 k-points) on 4 vCPUs (Intel Xeon).", "r²SCAN single point, 2 runs (10 atoms): 9 s (48 k-points) and 17 s (180 k-points) on 4 vCPUs (AMD EPYC).", "r²SCAN single point with band energies (10 atoms, 48 k-points, bands at 99 k-points): 9 s on 16 vCPUs (AMD EPYC).", "r²SCAN single point with band energies, 2 runs (10 atoms, 48 k-points): 11 s (bands at 30 k-points) and 16 s (bands at 72 k-points) on 4 vCPUs (AMD EPYC).", "r²SCAN+SOC single point with band energies (10 atoms, 48 k-points, with a search for the band edges over many further k-points): 22 s on 16 vCPUs (Intel Xeon).", "r²SCAN single point with band energies (10 atoms, 48 k-points, bands at 1 k-point): 8 s on 4 vCPUs (Intel Xeon).", "Together these used 34 vCPU-minutes."]}}